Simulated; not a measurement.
{"formula": "Hf3Ti2In", "space_group": "Cmmm", "property": "magnetic ground state among collinear orders", "method": {"name": "r²SCAN", "program": "dft", "known_error": "On metals with no moment on V to Ni or in an f shell in our tests, it told rightly whether a magnet has a net moment or is an antiferromagnet in 4 of 7, gave moments to 7 of 18 that have no magnetic order, and made weak magnets' moments several times too large. Its competing phases and elements may have used any of our builds. Put on one zero, their energies agreed within 0.13 meV per atom in nine of ten, but about one magnetic run in fifty ended in another state."}, "notes": ["The moments are spins alone, and a site's is that within a sphere whose radius is about 0.4 of its atom's shortest bond.", "The values with spin–orbit coupling rest on a further run, with no atom moved and the spins started along c. All the others leave it out.", "r²SCAN can give a metal moments that are too large, or that the real one lacks, and can choose the wrong order."], "caution": "Some of these results are doubtful; see the notes after them.", "structure": {"cell": {"a": 4.574, "b": 13.833, "c": 3.909}, "sites": [["Hf", "2a", 0, 0, 0], ["Hf", "4i", 0, 0.3292, 0], ["Ti", "4j", 0, 0.1712, 0.5], ["In", "2c", 0.5, 0, 0.5]], "relaxed_in": "r²SCAN", "starting_structure": "a calculated one from the Alexandria database"}, "values": {"magnetic_order": "antiferromagnetic", "kind_of_order_is_decided_in_this_method": true, "net_moment_μB_per_formula_unit": 0.0, "site_moments_μB": {"Ti": [1.27, -1.27], "In": [0.04, -0.04]}, "with_spin_orbit": {"sizes_of_spin_moments_μB": {"Ti": 1.26}}, "without_it_on_the_same_k_points": {"sizes_of_spin_moments_μB": {"Ti": 1.27}}, "list_of_orders": [{"order": "the ground state's order (spins opposed in all of the Ti–Ti pairs at 3.16 Å, all at 3.91 Å and none at 4.73 Å)", "energy_meV_per_magnetic_atom": -132}, {"order": "spins opposed in all of the Ti–Ti pairs at 3.16 Å, none of the Hf1–Hf1 pairs at 3.91 Å, none of the Ti–Ti pairs at 3.91 Å and none at 4.73 Å (0.2 μB on Hf)", "energy_meV_per_magnetic_atom": -115}, {"order": "spins opposed in all of the Ti–Ti pairs at 3.16 Å, none at 3.91 Å and all at 4.73 Å", "energy_meV_per_magnetic_atom": -88}, {"order": "parallel spins (0.2 μB on Hf and 0.6 μB on Ti)", "energy_meV_per_magnetic_atom": 0}]}, "ground_state": {"method": "r²SCAN", "program": "dft", "energy_above_hull_meV_per_atom": 31}, "notes_on_the_results": {"notes": ["By their coarse meshes of k-points, the list's energies can be several meV off.", "Spins are opposed in all of the Ti–Ti pairs at 3.16 Å and in all at 3.91 Å.", "This is the lowest state found from 25 collinear starts. The list's distances and energies, per Ti, are from rougher runs with fewer k-points, on one structure close to the final one. With the two compared states relaxed and with the full k-points, this state lies 57 meV per Ti below the state without moments. The list leaves out further states, from +12.9 up."]}}